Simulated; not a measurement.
{"formula": "C4H8Cl4O2Te", "space_group": "Cmcm", "property": "electric field gradients and quadrupole couplings", "method": {"name": "r²SCAN+rVV10", "program": "dft", "known_error": "In our tests on 74 crystals, 83 quadrupole couplings of various elements lay typically 10% from the measured ones, and within 25% four times in five, though small ones can be far off."}, "notes": ["The gradients are for atoms at rest. Vzz is the tensor's principal value of largest size. A coupling is the size of eQVzz/h, for the isotope's tabulated quadrupole moment Q (Stone, IAEA, INDC(NDS)-0833, 2021). A site's number counts its element's sites in the structure's order.", "Spin–orbit coupling is left out, which can move the gradients at and beside Te. In our tests it moved some heavy elements' by next to nothing, and Bi's in Bi₂Se₃ by over half.", "Our tests had no ²H. Where water or a CH₃, NH₃ or NH₄ group turns, a measured coupling is an average, and can be far smaller.", "The remaining notes are on the crystal's structure and ground state.", "In a crystal of molecules, the gap in r²SCAN+rVV10 was typically 35 to 45% narrower than by G₀W₀ in our tests.", "With spin–orbit coupling a gap in r²SCAN+rVV10 is usually too narrow, so it needn't be nearer the real one than the gap without."], "values": {"sites": {"C": {"Vzz_1e21_V_per_m2": 4.38, "asymmetry": 0.24}, "H1": {"Vzz_1e21_V_per_m2": 2.61, "asymmetry": 0.08, "isotope": "2H", "quadrupole_coupling_size_MHz": 0.18, "highest_NQR_line_MHz": 0.139}, "H2": {"Vzz_1e21_V_per_m2": 2.65, "asymmetry": 0.08, "isotope": "2H", "quadrupole_coupling_size_MHz": 0.183, "highest_NQR_line_MHz": 0.141}, "O": {"Vzz_1e21_V_per_m2": -17.9, "asymmetry": 0.76, "isotope": "17O", "quadrupole_coupling_size_MHz": 11.1, "highest_NQR_line_MHz": 3.05}, "Te": {"Vzz_1e21_V_per_m2": 16.4, "asymmetry": 0.73}, "Cl1": {"Vzz_1e21_V_per_m2": 26.8, "asymmetry": 0.06, "Vzz_axis": "towards a neighbouring Te", "isotope": "35Cl", "quadrupole_coupling_size_MHz": 53.0, "highest_NQR_line_MHz": 26.5}, "Cl2": {"Vzz_1e21_V_per_m2": 17.9, "asymmetry": 0.1, "Vzz_axis": "along a (towards a neighbouring Te)", "isotope": "35Cl", "quadrupole_coupling_size_MHz": 35.4, "highest_NQR_line_MHz": 17.7}}}, "structure": {"cell": {"a": 9.54, "b": 7.779, "c": 13.347}, "sites": [["C", "16h", 0.1234, 0.0791, 0.0326], ["H", "16h", 0.1245, 0.1954, 0.5138], ["H", "16h", 0.2132, 0.078, 0.0831], ["O", "8f", 0, 0.0803, 0.0945], ["Te", "4c", 0, 0.2866, 0.25], ["Cl", "8f", 0, 0.4944, 0.1209], ["Cl", "8g", 0.2379, 0.8004, 0.25]], "relaxed_in": "r²SCAN+rVV10", "starting_structure": "a measured one from the Crystallography Open Database"}, "ground_state": {"method": "r²SCAN+rVV10", "program": "dft", "energy_above_hull_meV_per_atom": 178, "magnetic_order": "none"}, "notes_on_the_results": {"notes": ["By Löwdin's projections, Cl1's p orbital along the axis of Vzz holds 1.46 electrons, and the two across it 1.94 each on average; Cl2's p orbital along the axis of Vzz holds 1.59 electrons, and the two across it 1.94 each on average. These counts move charge from anions to cations, so they compare only between sites with like neighbours, and to about 0.03 electron. In our tests such counts followed large changes of a gradient, but not always those of about 10%.", "The remaining notes are on the crystal's structure and ground state.", "Its volume ends 7% smaller than in the measured structure from which it began. The calculation leaves out thermal and zero-point expansion.", "The crystal's relaxation began in space group P2_1/m with 38 atoms in the primitive cell, and ended within 0.03 Å of the higher symmetry of space group Cmcm."]}, "run_times": {"this_property": ["r²SCAN+rVV10 single point with electric field gradients (38 atoms, 80 k-points): 18 s on 16 vCPUs (Intel Xeon).", "r²SCAN+rVV10 single point (38 atoms, 80 k-points): 21 s on 16 vCPUs (Intel Xeon).", "Together these used 10 vCPU-minutes."]}}